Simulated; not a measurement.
{"formula": "Ba2YAmO6", "space_group": "Fm-3m", "property": "effective masses", "method": {"name": "r²SCAN without spin–orbit coupling or phonons, as the bare bands' conductivity masses, averaged over each edge's carriers at 300 K", "program": "The DFT code and BoltzTraP2 26.3.1"}, "notes": ["The distance to the next band is the least at one k-point, among the states within 0.1 eV of the edge.", "The masses are averaged over magnetic domains.", "The moments are held in their order, which a real crystal may have lost at 300 K. Another order, even of nearly the same energy, can halve or double a heavy mass.", "In reality an actinide's 5f bands are much changed by spin–orbit coupling and by correlation, which are left out, so the figures for any edge that is made of them are only a rough guide.", "The remaining notes are on the crystal's structure and ground state.", "Nearly all the compounds of Am from which the hull is built are copies of like elements' compounds, so a missing competing phase is likelier than usual.", "A partly filled 5f shell has several states in r²SCAN, and a calculation can end in one that is up to 0.1 eV per atom above the lowest, with another gap and another ranking of the magnetic orders. In our tests against measurement, r²SCAN bound trivalent americium too weakly, by about 0.8 eV for each Am atom, and tetravalent by 0.4. So it can make americium divalent where it really isn't.", "r²SCAN puts the filled 5f levels of americium too high and the empty ones too low, so the real gap may be much wider than r²SCAN's, as it was by 1.5 to 2 eV in our tests of three dioxides.", "With spin–orbit coupling a gap in r²SCAN is usually too narrow, so it needn't be nearer the real one than the gap without.", "r²SCAN can choose the wrong magnetic order, or give one to a crystal that really has none."], "caution": "Some of these results are doubtful; see the notes after them.", "structure": {"cell": {"a": 8.674}, "sites": [["Ba", "8c", 0.25, 0.25, 0.25], ["Y", "4a", 0, 0, 0], ["Am", "4b", 0.5, 0.5, 0.5], ["O", "24e", 0.256, 0, 0]], "relaxed_in": "r²SCAN", "starting_structure": "a guess, made by putting other elements into another crystal's structure, with its cell estimated from like compounds, by learned potentials and a fit to DFT's volumes"}, "values": {"electron_mass_mₑ": 38, "electron_density_of_states_mass_mₑ": 26, "effective_density_of_conduction_states_at_300_K_per_cm3": 3.4e+21, "distance_to_the_next_conduction_band_of_its_spin_eV": 0.0, "hole_mass_mₑ": 4.1, "hole_density_of_states_mass_mₑ": 5.0, "effective_density_of_valence_states_at_300_K_per_cm3": 2.8e+20, "distance_to_the_next_valence_band_of_its_spin_eV": 0.08}, "ground_state": {"method": "r²SCAN", "program": "dft", "energy_above_hull_meV_per_atom": 15, "magnetic_order": "antiferromagnetic"}, "notes_on_the_results": {"notes": ["The gap of these bands, 1.71 eV, is well under HSE06's, 3.29, so their edges may be other states than the real ones, or have other shapes.", "The magnetic cell is twice as large as the crystal's primitive cell. That folds the bands, so the next band can be the same one, brought from another wavevector.", "The remaining notes are on the crystal's structure and ground state.", "The crystal lies 15 meV per atom above another structure of this formula, one built by analogy with a form of Ba₂YUO₆, in space group I4/m.", "The ground state's moments on americium are the spins alone, without the orbital moments that spin–orbit coupling brings. The real moments on americium, and their order, may be quite different, or they may vanish."], "on_the_method": {"known_error": "We have no test on magnets or on bands as narrow as its electrons' and holes', whose masses depend strongly on the functional, and whose real carriers often hop as small polarons."}}, "run_times": {"this_property": ["r²SCAN single point with band energies, 4 runs (20 atoms, 108 k-points, spin-polarised): from 45 s (bands at 28 k-points) to 2.2 min (bands at 320 k-points) on 16 vCPUs (Intel Xeon), summing to 6.3 min.", "BoltzTraP2, band interpolation and Boltzmann transport (20 atoms, 14 bands, 147 irreducible k-points): 9 s on 4 vCPUs (AMD EPYC).", "Together these used 1.7 vCPU-hours."]}}